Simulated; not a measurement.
{"formula": "Te", "space_group": "P3_121", "property": "formation and cohesive energy", "units": {"cohesive energy": "eV per atom"}, "notes": ["The measured volume is a single paper's, mostly at room temperature, and other papers' can differ from it by 1 or 2%.", "These energies are for 0 K, without zero-point motion, and without spin–orbit coupling unless their method names it.", "The starting structure is a measured one from the Crystallography Open Database, with 3 atoms in the primitive cell.", "A method without structure_from relaxed the crystal itself. Its time sums all of its runs on this crystal, with any search of magnetic orders. A method with structure_from starts from that ground state, whose runs its time leaves out, and so does one with relaxed_again_from, which then relaxes the crystal by its own method. Runs on elements and free atoms, which many crystals share, are mostly left out too. Machines differ, so like runs' times can differ severalfold. K-points are counted before symmetry."], "calculated": {"meta-GGAs": [{"method": "r²SCAN", "program": "our DFT code", "values": {"cohesive energy": 2.27}, "volume_above_measured_percent": 7.1, "vCPU_hours": 0.09, "longest_run": "Our DFT code, r²SCAN single point with band energies (3 atoms, 288 k-points, bands at 133 k-points): 17 s on 4 vCPUs (Intel Xeon)"}, {"method": "r²SCAN", "program": "VASP 6.6.1", "values": {"cohesive energy": 2.27}, "volume_above_measured_percent": 6.5}, {"method": "r²SCAN+rVV10", "program": "our DFT code", "values": {"cohesive energy": 2.51}, "volume_above_measured_percent": 0.7, "vCPU_hours": 0.077, "longest_run": "Our DFT code, r²SCAN+rVV10 relaxation (3 atoms, 525 k-points, 4 steps): 14 s on 4 vCPUs (Intel Xeon 6975P-C)"}]}}